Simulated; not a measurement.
{"formula": "Sc2ZrP3", "space_group": "Pnma", "property": "optical response and colour of a metal", "method": {"name": "r²SCAN", "program": "dft", "known_error": "In our tests on 21 metals, its reflectance near 633 nm missed the measured one by 4 percentage points in the median, but by 19 to 28 in copper, TiN and AuAl₂, and in an earlier test by 38 in VN."}, "notes": ["The spectrum is that of independent particles, without local fields or spin–orbit coupling. The free electrons' damping isn't calculated, but taken as 0.1 eV. The transitions between bands are smeared by 0.1 eV, and their lifetimes, which would smooth peaks and dips, are left out.", "A reflectance is a flat surface's at normal incidence, and the colour is that of its mirror reflection in daylight. They and ε are means over polarisations. The film is free-standing and has that mean ε, and the sunlight is AM1.5G. The sphere is far smaller than the wavelength, and a value for a range is a mean over photon energy. The dip is the lowest clear local minimum from 390 to 750 nm, and its place is only rough.", "The lowest plasmon is taken as the first energy at which ε₁ rises through zero with an ε₂ under 2, or under 5 if that zero is sharp. The strongest peak of energy loss can lie far higher. Over 8 eV ε₁ often grazes zero, so the plasmon can be many eV wide, and another zero could have counted. Its energy hasn't been tested against measurement."], "structure": {"cell": {"a": 7.495, "b": 5.301, "c": 11.248}, "sites": [["Sc", "4c", 0.1245, 0.25, 0.083], ["Sc", "4c", 0.1243, 0.25, 0.7507], ["Zr", "4c", 0.1251, 0.25, 0.4157], ["P", "4c", 0.3745, 0.25, 0.9166], ["P", "4c", 0.3749, 0.25, 0.2497], ["P", "4c", 0.3745, 0.25, 0.5835]], "relaxed_in": "r²SCAN", "starting_structure": "a calculated one from the Alexandria database"}, "values": {"unscreened_plasma_energy_of_free_electrons_eV": 4.09, "least_unscreened_plasma_energy_over_polarisations_eV": 3.81, "polarisation_of_plasmon_and_onset": "along b", "lowest_plasmon_eV": 18.07, "interband_onset_eV": null, "reflectance_percent": {"450 nm": 41, "550 nm": 37, "633 nm": 34, "650 nm": 34}, "permittivity_at_633_nm": {"ε1": 7.8, "ε2": 8.9}, "dip_in_reflectance": {"wavelength_nm": 700, "reflectance_percent": 33}, "interband_ε2": {"0.5 eV": 22, "0.75 eV": 9.9, "1 eV": 8.8, "1.25 eV": 7.8, "1.5 eV": 7.8, "2 eV": 9.0, "3 eV": 13, "5 eV": 9.7}, "colour_CIELAB": {"L*": 68, "a*": -2, "b*": -4, "C*": 5}, "sunlight_absorbed_by_an_opaque_piece_percent": 56, "daylight_through_a_10_nm_film_percent": 37, "width_of_hyperbolic_range_eV": 0.0, "absorption_of_a_small_sphere_in_water_um2_per_um3": {"400 to 700 nm": 12, "700 to 1350 nm": 11}, "mean_interband_ε2_from_800_to_2500_nm": 9.7}, "ground_state": {"method": "r²SCAN", "program": "dft", "energy_above_hull_meV_per_atom": 0, "magnetic_order": "none"}, "notes_on_the_results": {"notes": ["The free electrons' plasma energy is 4.09 eV (4.0 along a, 4.4 along b and 3.8 along c). The plasmon is given for light polarised along b, where the crystal conducts best. That polarisation's ε₁ first rises through zero at 1.23 eV, but with an ε₂ of 9.1 that is too damped to count as a plasmon. The lowest zero that is sharp, or has little loss, is the plasmon at 18.07 eV.", "Up to 8 eV, the mean ε₂ of the transitions between bands has a local peak of 13 at 2.6 eV. For light polarised along b, the ε₂ of the transitions between bands is already over 1 at 0.3 eV, the lowest energy that is looked at, so no onset is given. A clear window, in which it stays under 1 just above the plasmon, is looked for only where the plasmon lies under 5 eV.", "Between 0.5 and 5 eV, a small sphere of it in water absorbs with its most prominent peak at 1.23 eV, where its cross-section for each volume is 14 μm² per μm³ and ε is −1.4 + 8.4i for the polarisation that absorbs most. By 5 eV that cross-section has risen further, to 46. The sphere's plasmon needs ε₁ near −3.5 and a small ε₂.", "From 6.04 eV to 6.24 eV, ε₁ is negative for one polarisation and positive for another, and that is the widest of several such stretches. But to count as hyperbolic it has to be larger in size than ε₂ in both, and no such range is 0.05 eV wide. Within that stretch it comes nearest at 6.20 eV, where ε is −0.17 + 7.8i along a, 0.22 + 7.3i along b and −0.51 + 7.6i along c."]}, "run_times": {"this_property": ["r²SCAN single point with independent-particle optics (24 atoms, 140 k-points, 70-point k-mesh for the optics, 291 bands, k·p interpolation between the k-points): 2.0 min on 16 vCPUs (AMD EPYC)."]}}